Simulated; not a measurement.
{"formula": "Cu2HgSnSe2S2", "space_group": "Fmm2", "property": "shifts of the vibrations at Γ with pressure", "method": {"name": "harmonic modes at Γ, from force constants by perturbation theory in r²SCAN, in cells with 1% less and more volume, with the shape and atoms relaxed", "program": "The DFT code, with our own scripts for the modes and their slopes", "known_error": "In our tests on 14 insulators without moments, half of 62 measured slopes, all under 10 cm⁻¹ per GPa, were met within 0.4, and nine in ten within 1.1."}, "notes": ["A Grüneisen parameter is −d ln ν/d ln V, and a slope is that times the frequency over the bulk modulus, both at zero pressure and 0 K.", "Under 50 cm⁻¹ neither a Grüneisen parameter nor a slope counts as a value, since a small error in the forces can change them much.", "In our tests, two codes' Grüneisen parameters differed by up to 0.15 for lines above 170 cm⁻¹, and mostly by up to 0.4 for those from 90 to 150, and none under 90 was compared. For a line near 90 cm⁻¹ that pressure softens fast, they were −5.9 and −4.4.", "Polar modes are taken at their transverse frequencies.", "In our tests on 20 non-magnetic metals in r²SCAN, 1.5 times the k-points along each axis changed the highest line's Grüneisen parameter by 3% or less in 18, and by 10 and 14% in the other two.", "The k-points can move a metal's low modes far: in our tests a denser mesh raised one by half in one metal, and made a large imaginary one real in another.", "The values leave out spin–orbit coupling.", "The remaining notes are on the crystal's structure and ground state.", "r²SCAN puts Cu's and Ag's filled d levels too high, so such a compound's gap is typically 0.6 to 1.1 eV too narrow, and can close."], "values": {"highest_mode_slope_cm-1_per_GPa": 7.0, "highest_mode_gruneisen_parameter": 1.47, "least_gruneisen_parameter_of_modes_from_50_cm-1": -0.5, "modes": [{"frequency_cm-1": 36, "symmetry": "B1", "allowed_in": "Raman and infrared", "gruneisen_parameter": null, "slope_cm-1_per_GPa": null, "kinetic_energy_and_motion": "Hg 53%, Cu 24%, Se 21%"}, {"frequency_cm-1": 42, "symmetry": "B2", "allowed_in": "Raman and infrared", "gruneisen_parameter": null, "slope_cm-1_per_GPa": null, "kinetic_energy_and_motion": "Hg 45%, Cu 36%"}, {"frequency_cm-1": 50, "symmetry": "A1", "allowed_in": "Raman and infrared", "gruneisen_parameter": null, "slope_cm-1_per_GPa": null, "kinetic_energy_and_motion": "Hg 55%, Sn 27%"}, {"frequency_cm-1": 66, "symmetry": "A2", "allowed_in": "Raman", "gruneisen_parameter": -0.1, "slope_cm-1_per_GPa": -0.1, "kinetic_energy_and_motion": "Cu 83%"}, {"frequency_cm-1": 80, "symmetry": "B2", "allowed_in": "Raman and infrared", "gruneisen_parameter": -0.5, "slope_cm-1_per_GPa": -0.6, "kinetic_energy_and_motion": "Cu 36%, Sn 33%, Se 23%"}, {"frequency_cm-1": 82, "symmetry": "B1", "allowed_in": "Raman and infrared", "gruneisen_parameter": -0.1, "slope_cm-1_per_GPa": -0.1, "kinetic_energy_and_motion": "Sn 50%, Cu 28%"}, {"frequency_cm-1": 124, "symmetry": "B2", "allowed_in": "Raman and infrared", "gruneisen_parameter": 1.8, "slope_cm-1_per_GPa": 3.5, "kinetic_energy_and_motion": "Cu 63%, Se 17%, Hg 15%"}, {"frequency_cm-1": 132, "symmetry": "A1", "allowed_in": "Raman and infrared", "gruneisen_parameter": 2.2, "slope_cm-1_per_GPa": 4.4, "kinetic_energy_and_motion": "Cu 77%"}, {"frequency_cm-1": 134, "symmetry": "B1", "allowed_in": "Raman and infrared", "gruneisen_parameter": 2.4, "slope_cm-1_per_GPa": 4.9, "kinetic_energy_and_motion": "Cu 77%"}, {"frequency_cm-1": 165, "symmetry": "B1", "allowed_in": "Raman and infrared", "gruneisen_parameter": 3.0, "slope_cm-1_per_GPa": 7.5, "kinetic_energy_and_motion": "Se 49%, Cu 45%; stretches Cu–Se"}, {"frequency_cm-1": 165, "symmetry": "B2", "allowed_in": "Raman and infrared", "gruneisen_parameter": 2.2, "slope_cm-1_per_GPa": 5.7, "kinetic_energy_and_motion": "Se 68%, Cu 22%; stretches Cu–Se"}, {"frequency_cm-1": 173, "symmetry": "A1", "allowed_in": "Raman and infrared", "gruneisen_parameter": 1.4, "slope_cm-1_per_GPa": 3.7, "kinetic_energy_and_motion": "Se 83%"}, {"frequency_cm-1": 173, "symmetry": "A2", "allowed_in": "Raman", "gruneisen_parameter": 2.27, "slope_cm-1_per_GPa": 6.1, "kinetic_energy_and_motion": "Se 86%; stretches Cu–Se"}, {"frequency_cm-1": 212, "symmetry": "A1", "allowed_in": "Raman and infrared", "gruneisen_parameter": 1.3, "slope_cm-1_per_GPa": 4.2, "kinetic_energy_and_motion": "Se 65%, Sn 24%"}, {"frequency_cm-1": 219, "symmetry": "B2", "allowed_in": "Raman and infrared", "gruneisen_parameter": 1.54, "slope_cm-1_per_GPa": 5.2, "kinetic_energy_and_motion": "Se 53%, Sn 38%"}, {"frequency_cm-1": 230, "symmetry": "B1", "allowed_in": "Raman and infrared", "gruneisen_parameter": 2.01, "slope_cm-1_per_GPa": 7.1, "kinetic_energy_and_motion": "S 85%"}, {"frequency_cm-1": 246, "symmetry": "B2", "allowed_in": "Raman and infrared", "gruneisen_parameter": 2.77, "slope_cm-1_per_GPa": 10.5, "kinetic_energy_and_motion": "S 68%, Cu 20%; stretches Cu–S"}, {"frequency_cm-1": 247, "symmetry": "A1", "allowed_in": "Raman and infrared", "gruneisen_parameter": 1.62, "slope_cm-1_per_GPa": 6.1, "kinetic_energy_and_motion": "S 91%"}, {"frequency_cm-1": 276, "symmetry": "A2", "allowed_in": "Raman", "gruneisen_parameter": 1.99, "slope_cm-1_per_GPa": 8.4, "kinetic_energy_and_motion": "S 96%; stretches Cu–S"}, {"frequency_cm-1": 305, "symmetry": "B1", "allowed_in": "Raman and infrared", "gruneisen_parameter": 1.45, "slope_cm-1_per_GPa": 6.8, "kinetic_energy_and_motion": "S 83%, Sn 16%"}, {"frequency_cm-1": 312, "symmetry": "A1", "allowed_in": "Raman and infrared", "gruneisen_parameter": 1.47, "slope_cm-1_per_GPa": 7.0, "kinetic_energy_and_motion": "S 84%"}], "bulk_modulus_GPa": 65, "percent_change_of_axes_for_1_percent_of_volume": {"a": 0.36, "b": 0.31, "c": 0.33}}, "structure": {"cell": {"a": 8.085, "b": 8.092, "c": 11.226}, "sites": [["Cu", "8b", 0.25, 0.25, 0], ["Hg", "4a", 0, 0, 0.2313], ["Sn", "4a", 0, 0, 0.7334], ["Se", "8c", 0, 0.2435, 0.8793], ["S", "8d", 0.2387, 0, 0.5965]], "relaxed_in": "r²SCAN", "starting_structure": "a calculated one from the Open Quantum Materials Database"}, "ground_state": {"method": "r²SCAN", "program": "dft", "energy_above_hull_meV_per_atom": 25, "magnetic_order": "none"}, "notes_on_the_results": {"notes": ["A separate calculation of its harmonic spectrum, by frozen waves, found no imaginary mode at its own wavevectors."]}, "run_times": {"this_property": ["r²SCAN relaxation in a fixed cell, 6 runs (8 atoms, 432 k-points): from 15 s (1 step) to 44 s (4 steps) on 16 vCPUs (AMD EPYC), summing to 2.9 min.", "r²SCAN DFPT Γ-point phonons with their ground state, 3 runs (8 atoms, 432 k-points): 16 to 34 min each on 16 vCPUs, summing to 69 min.", "Together these used 19 vCPU-hours."]}}